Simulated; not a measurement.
{"series": "Exchange of hydroxide, oxide or water for C₂H₅NO₂, to give Zr(IV) with n × glycinate, at a net charge of 0", "what_changes": "the number of ligands, n", "about": "These values are gathered from the members' own records, and the series may have further members that aren't given here. A pair of members is compared in the methods that have both. The methods disagree on it if two put it in opposite orders, each by more than any stated margin, and it's otherwise too close to tell if one is within that margin. Signs are counted likewise. A percentage is null where the mean size is within the margin. Agreement between methods doesn't show that they're right.", "quantities": [{"quantity": "log₁₀ K of exchange, with 12 outer waters", "methods_and_checks": ["Single points in def2-TZVPD and SMD water, with any CCSD(T) in a local approximation (DLPNO) and near its basis limit, on B3LYP-D4's structures and vibrations of the lowest forms that a learned potential proposed, at 25 °C. Any CCSD(T) has ωB97M-V's outer waters. All methods share their arrangements, which scatter by about 6 kJ/mol a solute, so small differences between members may be chance. We found too few measured constants of this sort to check it. As a rough guide, this is the check of our binding constants. Against 553 binding constants that were measured, or follow from measured constants, ωB97M-V's values with 12 outer waters were 2.5 powers of ten off on average (50% of their mean size), with a mean error of +1.8."], "members": [{"member": "n = 1", "note": "[Zr(OH)₄(H₂O)₂] + C₂H₅NO₂ ⇌ [Zr(C₂H₄NO₂)(OH)₃(H₂O)] + 2 H₂O.", "ωB97M-V": 1.4, "PBE0-D3(BJ)": 1.9, "r²SCAN-D4": -0.4, "CCSD(T)": 1.9}, {"member": "n = 2", "note": "[Zr(C₂H₄NO₂)(OH)₃(H₂O)] + C₂H₅NO₂ ⇌ [Zr(C₂H₄NO₂)₂(OH)₂(H₂O)₂].", "ωB97M-V": 5.2, "PBE0-D3(BJ)": 1.8, "r²SCAN-D4": 3.1}], "agreement": {"margin": 0.5, "all methods": {"on_each_member's_sign": {"agree": 1, "disagree": 0, "too_close_to_tell": 1}, "on_each_pair's_order": {"agree": 0, "disagree": 0, "too_close_to_tell": 1}}, "PBE0-D3(BJ) against ωB97M-V": {"on_each_member's_sign": {"agree": 2, "disagree": 0}, "on_each_pair's_order": {"agree": 0, "disagree": 0, "too_close_to_tell": 1}, "mean_difference": -1.45, "mean_absolute_difference_as_percent_of_the_mean_size": 59.1, "mean_absolute_difference_in_changes_between_members_as_percent_of_their_mean_size": 102.6}, "r²SCAN-D4 against ωB97M-V": {"on_each_member's_sign": {"agree": 1, "disagree": 0, "too_close_to_tell": 1}, "on_each_pair's_order": {"agree": 1, "disagree": 0}, "mean_difference": -1.95, "mean_absolute_difference_as_percent_of_the_mean_size": 59.1, "mean_absolute_difference_in_changes_between_members_as_percent_of_their_mean_size": 7.9}}}, {"quantity": "log₁₀ K of exchange, with no outer waters", "methods_and_checks": ["Single points in def2-TZVPD and SMD water, with any CCSD(T) in a local approximation (DLPNO) and near its basis limit, on B3LYP-D4's structures and vibrations of the lowest forms that a learned potential proposed, at 25 °C. Each species' form was chosen by ωB97M-V, allowing for outer waters, and so needn't be its lowest without them, or in another method. We found too few measured constants of this sort to check it. As a rough guide, this is the check of our binding constants. Against 553 binding constants that were measured, or follow from measured constants, ωB97M-V's values with no outer waters were 9.3 powers of ten off on average (185% of their mean size), with a mean error of +9.3."], "members": [{"member": "n = 1", "note": "[Zr(OH)₄(H₂O)₂] + C₂H₅NO₂ ⇌ [Zr(C₂H₄NO₂)(OH)₃(H₂O)] + 2 H₂O.", "ωB97M-V": 6.9, "PBE0-D3(BJ)": 7.3, "r²SCAN-D4": 5.8, "LC-ωPBE-D3(BJ)": 7.8, "CCSD(T)": 7.4}, {"member": "n = 2", "note": "[Zr(C₂H₄NO₂)(OH)₃(H₂O)] + C₂H₅NO₂ ⇌ [Zr(C₂H₄NO₂)₂(OH)₂(H₂O)] + H₂O.", "ωB97M-V": 3.6, "PBE0-D3(BJ)": 2.8, "r²SCAN-D4": 2.4, "LC-ωPBE-D3(BJ)": 3.2, "CCSD(T)": 3.8}], "agreement": {"margin": 0.5, "all methods": {"on_each_member's_sign": {"agree": 2, "disagree": 0}, "on_each_pair's_order": {"agree": 1, "disagree": 0}}, "PBE0-D3(BJ) against ωB97M-V": {"on_each_member's_sign": {"agree": 2, "disagree": 0}, "on_each_pair's_order": {"agree": 1, "disagree": 0}, "mean_difference": -0.2, "mean_absolute_difference_as_percent_of_the_mean_size": 11.4, "mean_absolute_difference_in_changes_between_members_as_percent_of_their_mean_size": 36.4}, "r²SCAN-D4 against ωB97M-V": {"on_each_member's_sign": {"agree": 2, "disagree": 0}, "on_each_pair's_order": {"agree": 1, "disagree": 0}, "mean_difference": -1.15, "mean_absolute_difference_as_percent_of_the_mean_size": 21.9, "mean_absolute_difference_in_changes_between_members_as_percent_of_their_mean_size": 3.0}, "LC-ωPBE-D3(BJ) against ωB97M-V": {"on_each_member's_sign": {"agree": 2, "disagree": 0}, "on_each_pair's_order": {"agree": 1, "disagree": 0}, "mean_difference": 0.25, "mean_absolute_difference_as_percent_of_the_mean_size": 12.4, "mean_absolute_difference_in_changes_between_members_as_percent_of_their_mean_size": 39.4}, "CCSD(T) against ωB97M-V": {"on_each_member's_sign": {"agree": 2, "disagree": 0}, "on_each_pair's_order": {"agree": 1, "disagree": 0}, "mean_difference": 0.35, "mean_absolute_difference_as_percent_of_the_mean_size": 6.7, "mean_absolute_difference_in_changes_between_members_as_percent_of_their_mean_size": 9.1}}}, {"quantity": "the product's shortest bond from the centre to that ligand, in Å", "methods_and_checks": ["B3LYP-D4 in C-PCM water, with no outer waters. Each species' form was chosen by ωB97M-V, allowing for outer waters, and so needn't be its lowest without them, or in another method."], "members": [{"member": "n = 1", "note": "In [Zr(C₂H₄NO₂)(OH)₃(H₂O)].", "B3LYP-D4": 2.161}, {"member": "n = 2", "note": "In [Zr(C₂H₄NO₂)₂(OH)₂(H₂O)].", "B3LYP-D4": 2.157}]}]}